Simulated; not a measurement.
{"formula": "Rb3Np3SnSe8", "space_group": "P2/m", "property": "band gap", "method": {"name": "HSE06, without phonons or spin–orbit coupling", "program": "dft", "known_error": "In our tests HSE06 left no gap in two magnets that are measured to have one of about 1 eV or more."}, "notes": ["The calculation keeps the crystal's symmetry, so it could miss a gap that needs orbitals or charges to order, or atoms to pair.", "The remaining notes are on the crystal's structure and ground state.", "A partly filled 5f shell has several states in r²SCAN, and a calculation can end in one that is up to 0.1 eV per atom above the lowest, with another gap and another ranking of the magnetic orders. An order of the 5f electrons can distort a crystal far more here than it really does: in our tests it strained a cubic one by 3.5%.", "The ground state's moments on neptunium are the spins alone, without the orbital moments that spin–orbit coupling brings. The real moments on neptunium, and their order, may be quite different, or they may vanish.", "r²SCAN puts the filled 5f levels of neptunium too high and the empty ones too low, which can close a gap, and then makes its magnetic order unreliable.", "r²SCAN+rVV10 can give a metal moments that are too large, or that the real one lacks, and can choose the wrong order."], "caution": "The crystal's structure or ground state is in some doubt; see the notes after the results.", "values": {"band_gap_eV": 0.0}, "structure": {"cell": {"a": 9.346, "b": 8.465, "c": 12.619, "beta": 97.23}, "sites": [["Rb", "1a", 0, 0, 0], ["Rb", "1h", 0.5, 0.5, 0.5], ["Rb", "4o", 0.2494, 0.2507, 0.2519], ["Np", "1c", 0, 0, 0.5], ["Np", "1e", 0.5, 0.5, 0], ["Np", "4o", 0.2497, 0.2511, 0.75], ["Sn", "1d", 0.5, 0, 0], ["Sn", "1f", 0, 0.5, 0.5], ["Se", "2m", 0.0322, 0, 0.7304], ["Se", "2m", 0.4674, 0, 0.7796], ["Se", "2n", 0.0401, 0.5, 0.7388], ["Se", "2n", 0.4662, 0.5, 0.7657], ["Se", "4o", 0.2142, 0.2402, 0.5194], ["Se", "4o", 0.2929, 0.2378, 0.9843]], "relaxed_in": "r²SCAN+rVV10", "starting_structure": "a calculated one from the Alexandria database"}, "ground_state": {"method": "r²SCAN+rVV10", "program": "dft", "energy_above_hull_meV_per_atom": 25, "band_gap_eV": 0.0, "band_gap_with_spin_orbit_eV": 0.0, "magnetic_order": "ferromagnetic", "kind_of_order_is_decided_in_this_method": false}, "notes_on_the_results": {"notes": ["It isn't counted as a half-metal in HSE06: the minority spin has a gap of 0.42 eV, but the Fermi level lies at or beyond its lower edge.", "The remaining notes are on the crystal's structure and ground state.", "The crystal's relaxation began in space group R-3m with 15 atoms in the primitive cell, and didn't keep that symmetry.", "The magnetic order is undecided, since no other order was obtained on this structure.", "Spin–orbit coupling takes the ground state's density of states at the Fermi level from 0.19 to 0.28 per eV per atom."]}, "run_times": {"this_property": ["HSE06 single point with band energies, 2 runs (30 atoms, 8 k-points, bands at 9 k-points, spin-polarised): 2.2 to 3.8 h each on 32 vCPUs (AMD EPYC).", "PBEsol+U single point, with its SCF unconverged, 2 runs (30 atoms, 4 k-points, spin-polarised): 3.1 to 4.0 min each on 4 vCPUs (AMD EPYC).", "PBEsol+U single point (30 atoms, 4 k-points, spin-polarised): 5.5 min on 16 vCPUs (AMD EPYC).", "PBEsol+U single point (30 atoms, 4 k-points, spin-polarised): 3.1 min on 4 vCPUs (AMD EPYC).", "PBEsol+U search for the lowest filling of the orbitals, with its SCF unconverged (30 atoms, 4 k-points, spin-polarised, light settings): 2.2 min on 4 vCPUs (AMD EPYC).", "Together these used 195 vCPU-hours."]}}